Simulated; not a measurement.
{"formula": "InAsSe", "space_group": "Pnma", "property": "Seebeck coefficient against doping and temperature", "of": {"carriers": "electrons"}, "method": {"name": "Boltzmann equation at a constant relaxation time, on HSE06's bands with spin–orbit coupling, as our own script fitted them to its levels and r²SCAN's", "program": "The DFT code and BoltzTraP2 26.3.1", "known_error": "In our tests on 16 doped crystals with gaps under 1 eV in r²SCAN, it missed 66 measured coefficients by 20 μV/K in the median, and nine in ten by under 70. Our checks add no k-points between the lines that a note describes, so a value can occasionally be off by several times what they show, above all where many bands cross near an edge, as in a supercell."}, "notes": ["Each mass is that of one parabolic band with as many electrons and the same conductivity or Seebeck coefficient.", "The values without an axis are for grains of all orientations side by side.", "While one sign of carrier conducts, the coefficient depends on how the relaxation time changes with energy, and not on its length. The second set of values has scattering in proportion to the density of states, which in doped crystals missed measurements by more, nearly always falling short, and sometimes had the wrong sign.", "The highest power factor is sought among the dopings of 10¹⁷ to 10²¹ per cm³ that give the coefficient the carriers' own sign, and leave the Fermi level within 0.5 eV of the gap.", "Doping only moves the Fermi level in the static crystal's bands, which is crude at 10²¹ per cm³. Phonon drag and polarons are left out, and whether the crystal can be so doped or so heated isn't calculated."], "caution": "The crystal's structure or ground state is in some doubt; see the notes after the results.", "values": {"net_doping_per_cm3": [1e+18, 1e+19, 1e+20, 1e+21], "seebeck_coefficient_microvolt_per_K": {"300 K": [-369, -180, null, null], "600 K": [-460, -266, -104, null], "900 K": [-517, -322, -148, null]}, "seebeck_coefficient_with_scattering_by_density_of_states_microvolt_per_K": {"300 K": [null, null, null, null], "600 K": [-408, -215, -57, null], "900 K": [-457, -262, -86, null]}, "seebeck_coefficient_by_axis_microvolt_per_K": {"a": {"300 K": [null, null, null, null], "600 K": [null, null, null, null], "900 K": [null, null, null, null]}, "b": {"300 K": [-370, -183, -57, null], "600 K": [-465, -271, -111, null], "900 K": [-526, -331, -158, null]}, "c": {"300 K": [null, null, null, null], "600 K": [-448, null, null, null], "900 K": [-499, -304, -126, null]}}, "conductivity_over_relaxation_time_1e18_per_ohm_m_s": {"300 K": [null, 1.4, null, null], "600 K": [0.13, 1.3, null, null], "900 K": [0.12, 1.2, null, null]}, "conductivity_over_relaxation_time_by_axis_1e18_per_ohm_m_s": {"a": {"300 K": [null, null, null, null], "600 K": [null, null, null, null], "900 K": [null, null, null, null]}, "b": {"300 K": [0.24, 2.4, 22, null], "600 K": [0.23, 2.3, 21, null], "900 K": [0.22, 2.2, 21, null]}, "c": {"300 K": [0.15, null, 11, null], "600 K": [0.13, null, null, null], "900 K": [0.11, 1.1, 9.1, null]}}, "undoped_seebeck_coefficient_microvolt_per_K": {"600 K": -586, "900 K": -428}, "undoped_seebeck_coefficient_with_scattering_by_density_of_states_microvolt_per_K": {"600 K": -993, "900 K": -683}, "undoped_seebeck_coefficient_by_axis_microvolt_per_K": {"a": {"600 K": null, "900 K": null}, "b": {"600 K": -753, "900 K": -517}, "c": {"600 K": null, "900 K": -272}}, "undoped_conductivity_over_relaxation_time_1e18_per_ohm_m_s": {"600 K": 6.1e-05, "900 K": 0.0058}, "undoped_conductivity_over_relaxation_time_by_axis_1e18_per_ohm_m_s": {"a": {"600 K": null, "900 K": null}, "b": {"600 K": 9.7e-05, "900 K": 0.0097}, "c": {"600 K": 6.8e-05, "900 K": 0.0059}}, "undoped_carriers_of_each_sign_per_cm3": {"600 K": 350000000000000.0, "900 K": 3.7e+16}, "fermi_level_above_the_conduction_band_bottom_eV": {"300 K": [-0.05, 0.03, 0.19, null], "600 K": [-0.15, -0.02, 0.17, null], "900 K": [-0.28, -0.09, 0.14, null]}, "conductivity_mass_in_electron_masses": {"300 K": [null, 0.2, null, null], "600 K": [0.21, 0.21, null, null], "900 K": [0.23, 0.23, null, null]}, "seebeck_mass_in_electron_masses": {"300 K": [0.38, 0.37, null, null], "600 K": [0.39, 0.39, 0.41, null], "900 K": [0.4, 0.4, 0.43, null]}, "highest_power_factor_over_relaxation_time_1e10_W_per_m_K2_s": {"300 K": null, "600 K": null, "900 K": null}, "doping_at_that_power_factor_per_cm3": {"300 K": null, "600 K": null, "900 K": null}, "seebeck_coefficient_at_that_power_factor_microvolt_per_K": {"300 K": null, "600 K": null, "900 K": null}, "gap_of_these_bands_eV": 1.22}, "structure": {"cell": {"a": 7.496, "b": 3.895, "c": 11.003}, "sites": [["In", "4c", 0.1605, 0.25, 0.0845], ["As", "4c", 0.0074, 0.25, 0.4242], ["Se", "4c", 0.0491, 0.25, 0.8461]], "relaxed_in": "r²SCAN+rVV10", "starting_structure": "a calculated one from the Alexandria database"}, "ground_state": {"method": "r²SCAN+rVV10", "program": "dft", "energy_above_hull_meV_per_atom": 41, "magnetic_order": "none"}, "notes_on_the_results": {"notes": ["The bands are r²SCAN's, corrected by a fit to HSE06's own levels at 38 k-points. Near the edges the fit misses a point that is left out of it by about 2 meV, on average.", "The bands have a gap of 1.22 eV, against a gap of 0.93 eV in r²SCAN with spin–orbit coupling.", "Within 0.3 eV of their bottom, the conduction bands have minima at a point near k = (0, 0, 0.39) (2 valleys). Here k is in the reciprocal axes of the conventional cell. Valleys with a barrier of under 15 meV between them count as one. Where two bands cross, the interpolation can make the crossing look like a valley.", "The sums count the calculated bands' states within 1.2 eV of the band edges, with BoltzTraP2's limit on the Fermi function's argument (fd._FD_XMAX) set to 60. For the second set, our script finds the mean squared velocity at each energy in bins of 0.005 meV, on up to eight randomly shifted k-meshes.", "BoltzTraP2 interpolated the bands from 986 k-points that symmetry leaves distinct, and misses further points near the edges by about 2 meV. The crystal's lattice planes lie up to 11.0 Å apart, so each k-point near a band edge was put on a line of 16 across the zone, at right angles to those planes. As a check, the sums were repeated with lines of half as many, and with a Fourier series that is smoother from one line to the next, each time with other random shifts. That changes the given tables of Seebeck coefficients and conductivities by 5% or less, with a coefficient's size taken as at least 86 μV/K and at most 500. Any that it changes by over 5%, or doesn't give, is null, as is an axis's coefficient wherever its conductivity is. So is any mass or power factor that rests on one, or itself changes by over 10%, or whose best doping isn't settled.", "The undoped values hang on the gap, and the coefficient above all on the assumption that electrons and holes have the same relaxation time. At 600 and 900 K they hold only for a perfect crystal, since a real one's defects can outnumber so few carriers. At 300 K so few carriers cross the gap that they aren't given.", "A Seebeck coefficient is also null where the Fermi level would lie over 0.5 eV beyond the gap, which wasn't calculated.", "The remaining notes are on the crystal's structure and ground state.", "At its size, the gap in r²SCAN+rVV10 is typically 20 to 40% too narrow, by our tests, and can be under half the real one."]}, "run_times": {"this_property": ["r²SCAN single point, 2 runs (12 atoms): 6 s (30 k-points) and 15 s (120 k-points) on 4 vCPUs (AMD EPYC).", "r²SCAN single point with band energies (12 atoms, 30 k-points, bands at 67 k-points): 8 s on 16 vCPUs (AMD EPYC).", "r²SCAN single point with band energies, 3 runs (12 atoms, 30 k-points): from 7 s (bands at 7 k-points) to 10 s (bands at 17 k-points) on 4 vCPUs (AMD EPYC), summing to 25 s.", "r²SCAN+SOC single point with band energies, 16 runs (12 atoms, 30 k-points): from 14 s (bands at 8 k-points) to 2.6 min (bands at 85 k-points) on 16 vCPUs, summing to 15 min.", "Gaussian-process model of a hybrid's correction to the bands, 3 runs: 2 s each on 4 vCPUs (AMD EPYC), summing to 6 s.", "HSE06+SOC single point with band energies, 4 runs (12 atoms, 18 k-points, light settings): from 91 s (bands at 6 k-points) to 2.5 min (bands at 9 k-points) on 32 vCPUs, summing to 7.8 min.", "BoltzTraP2, band interpolation and Boltzmann transport, 3 runs (12 atoms, 9 bands): from 21 s to 30 s (both of those: 986 irreducible k-points) on 4 vCPUs (AMD EPYC), summing to 77 s.", "BoltzTraP2, band interpolation and search for valleys (12 atoms, 9 bands, 309 irreducible k-points): 7 s on 4 vCPUs (AMD EPYC).", "Together these used 8.3 vCPU-hours."]}}